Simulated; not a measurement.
{"formula": "Mn5Se8", "space_group": "P-3m1", "property": "magnetocrystalline anisotropy and orbital moments", "method": {"name": "r²SCAN with spin–orbit coupling, in the projected form, by second variation, summed by tetrahedra, without the spins' canting", "program": "dft", "known_error": "On 20 ferromagnetic metals in our tests, given their measured structures and orders, it had the measured easy direction for 16 and the anisotropy constant within a factor of two for 10, but another order can reverse its sign. r²SCAN has no unique form for spins that can tilt. On 60 random magnets with small cells, in the DFT code but with smearing, older PAW data and coarser k-meshes, the spin–orbit part in its multicollinear form, which we trust less, differed from the projected form's by a median of 21%, and had the other sign for 6."}, "notes": ["The anisotropy field is 2K/M, the magnetic hardness is √(K/μ₀M²), and the bound on the energy product is for a coercivity as large as that field.", "The anisotropy is for 0 K, and includes the dipolar energy. We haven't tested the orbital moments against measurements.", "An element's sites are numbered as they come in the structure.", "The remaining notes are on the crystal's structure and ground state.", "Without a U, r²SCAN can turn an insulating sulfide or selenide with moments into a metal, as r²SCAN did GaV₄S₈ in our tests, though most such metals had no gap in HSE06 either.", "r²SCAN can give a metal moments that are too large, or that the real one lacks, and can choose the wrong order.", "r²SCAN's large moments on Mn made several metals' volumes over 5% too large in our tests."], "caution": "The crystal's structure or ground state is in some doubt; see the notes after the results.", "values": {"anisotropy_constant_MJ_per_m3": 0.083, "anisotropy_energy_meV_per_magnetic_atom": 0.029, "easy_axis": "c", "direction_is_clear_of_the_k_point_error": true, "anisotropy_field_T": 0.26, "magnetic_hardness_parameter": 0.41, "bound_on_the_energy_product_kJ_per_m3": 110, "spin_magnetisation_T": 0.79, "orbital_moments_μB": {"spins along c": {"Mn1": 0.026, "Mn2": 0.014, "Mn3": 0.023, "Se1": 0.016, "Se2": 0.016}, "spins along a": {"Mn1": 0.026, "Mn2": 0.02, "Mn3": 0.022, "Se1": 0.015, "Se2": 0.017}}}, "structure": {"cell": {"a": 7.319, "c": 6.078}, "sites": [["Mn", "1a", 0, 0, 0], ["Mn", "1b", 0, 0, 0.5], ["Mn", "3e", 0.5, 0, 0], ["Se", "2d", "1/3", "2/3", 0.2194], ["Se", "6i", 0.1648, 0.8352, 0.7591]], "relaxed_in": "r²SCAN", "starting_structure": "a calculated one, made by putting other elements into a structure from the Materials Project or the Crystallography Open Database and relaxing it with the learned potential PET-OMat"}, "ground_state": {"method": "r²SCAN", "program": "dft", "energy_above_hull_meV_per_atom": 25, "magnetic_order": "ferromagnetic"}, "notes_on_the_results": {"notes": ["Spin–orbit coupling is added to the collinear state by second variation. In r²SCAN the spin moments within atomic spheres are Mn1 3.63, Mn2 4.13, Mn3 3.77, Se1 −0.14, Se2 −0.11 μB.", "The easy axis is c. Spins at right angles to it, along a, cost 0.0291 meV per magnetic atom more, so K = 0.083 MJ/m³, to within about 0.038 from the k-points and how they are summed.", "In meV per magnetic atom, the energy along a less that along c is made of +0.051 from spin–orbit coupling in second variation with smearing, −0.011 from removing the smearing and −0.010 from the dipolar fields between the atoms (without a sample's shape). Half the change in each element's spin–orbit energy is Mn −0.014, Se +0.076. That splits what two elements cause together equally between them, and would add up to the first part if second order were exact.", "Orbital moments are means over a site's atoms, projected on orthogonalised (Löwdin) atomic orbitals, in second variation, and positive where parallel to the atom's spin.", "The dipolar part is summed over the spin density of the run without spin–orbit coupling. It leaves out each atom's field on itself, taking an atom to be all the points that lie nearest to it.", "In its projected form, r²SCAN sees the spin density only along the direction that is being tested, so a tilt of the spins away from that direction has no exchange field. Symmetry lets the spins cant when they lie along some of these directions. The projected form leaves out the energy of that canting, which can exceed the whole anisotropy, and reverse its sign.", "The finest k-mesh has 1,200 points. The directions' energies are summed on it by tetrahedra, which have no smearing but converge more slowly with the k-mesh. The density, the spin and orbital moments and the elements' shares have a Gaussian smearing of 0.1 eV. The PAW data and the cutoff, of 528 eV, are the defaults of the DFT code.", "The remaining notes are on the crystal's structure and ground state.", "Another structure of this formula, one built by analogy with a form of V₅Se₈, in space group C2/m, lies 7 meV per atom below the crystal.", "The Mn ions lie on a symmetry axis and, by a rough count from the net moment, may have their d level partly filled, and no run started from a Jahn–Teller distortion that alternates from ion to ion. So r²SCAN could have missed a gap that needs such a distortion, or an order of the orbitals or charges."]}, "run_times": {"this_property": ["r²SCAN single point (13 atoms, 150 k-points, spin-polarised): 26 s on 4 vCPUs (Intel Xeon).", "NumPy and SciPy, dipolar sum over the spin density: 8 s on 4 vCPUs (Intel Xeon).", "r²SCAN single point with force-theorem magnetic anisotropy, continued from the converged state (13 atoms, 150 k-points, 1,200-point k-mesh for the non-self-consistent bands, spin-polarised): 3.7 min on 4 vCPUs (Intel Xeon).", "Together these used 17 vCPU-minutes."]}}